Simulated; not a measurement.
{"formula": "Ba4Hf3S10", "space_group": "I4/mmm", "property": "dielectric response", "method": {"name": "r²SCAN perturbation theory for the field, and r²SCAN+rVV10 finite displacements for the vibrations, at 0 K", "program": "dft", "known_error": "In our tests against measurements, in r²SCAN, electronic permittivities over 5, in transition metals' compounds, were typically 16% too high (12 crystals), and static ones over 40 were from 6 to 130% too high, the largest worst (8, mostly measured at room temperature)."}, "notes": ["In our tests on crystals that have gaps under 1.5 eV and no Pb or Bi, the electronic permittivity was up to 40% off.", "The indices and the reflectance, at normal incidence, hold well below the gap and above the vibrations, and the polarisability is by Clausius and Mossotti's relation. A single permittivity is a mean over directions, and the single index and the reflectance follow from the mean electronic permittivity. The principal indices are listed lowest first, and the birefringence is their spread.", "Tensors have x along a and y in the plane of a and b, and a Born tensor is that of the atom at its site's listed position, with a row for each direction of the field. An element's sites are numbered in the structure's order.", "The listed frequencies are harmonic, at Γ and transverse, with each degenerate set given once. Stability away from Γ wasn't calculated.", "The values leave out spin–orbit coupling."], "caution": "Some of these results are doubtful; see the notes after them.", "values": {"static_permittivity": 43.2, "electronic_permittivity": 6.98, "ionic_permittivity": 36.2, "refractive_index": 2.64, "principal_refractive_indices": [2.582, 2.67, 2.67], "birefringence": 0.088, "reflectance_below_the_gap": 0.203, "electronic_polarisability_Å3_per_formula_unit": 69.4, "static_permittivity_tensor": [[52.4, 0, 0], [0, 52.4, 0], [0, 0, 24.8]], "electronic_permittivity_tensor": [[7.13, 0, 0], [0, 7.13, 0], [0, 0, 6.67]], "born_charges_e": [{"site": "Ba1", "mean": 2.82, "tensor": [[2.54, 0, 0], [0, 2.54, 0], [0, 0, 3.38]]}, {"site": "Ba2", "mean": 2.79, "tensor": [[2.93, 0, 0], [0, 2.93, 0], [0, 0, 2.51]]}, {"site": "Hf1", "mean": 7.03, "tensor": [[7.39, 0, 0], [0, 7.39, 0], [0, 0, 6.31]]}, {"site": "Hf2", "mean": 6.9, "tensor": [[7.29, 0, 0], [0, 7.29, 0], [0, 0, 6.12]]}, {"site": "S1", "mean": -3.32, "tensor": [[-2.23, 0, 0], [0, -5.96, 0], [0, 0, -1.77]]}, {"site": "S2", "mean": -3.17, "tensor": [[-2.2, 0, 0], [0, -2.2, 0], [0, 0, -5.12]]}, {"site": "S3", "mean": -2.98, "tensor": [[-2.14, 0, 0], [0, -2.14, 0], [0, 0, -4.68]]}, {"site": "S4", "mean": -3.27, "tensor": [[-2.2, 0, 0], [0, -5.83, 0], [0, 0, -1.79]]}], "infrared_active_frequencies_cm-1": [35, 56, 65, 66, 86, 92, 93, 118, 123, 127, 132, 203, 304, 350, 354, 392], "permittivity_that_each_adds": [1.14, 1.24, 0.03, 0.61, 21.8, 0.25, 0.24, 3.7, 0.01, 0.36, 4.56, 0.0, 0.82, 0.67, 0.8, 0.04], "other_optical_frequencies_cm-1": [31, 46, 67, 76, 89, 103, 107, 117, 120, 139, 143, 144, 207, 344, 350, 411], "highest_polar_longitudinal_frequency_cm-1": 421}, "structure": {"cell": {"a": 4.962, "c": 35.46}, "sites": [["Ba", "4e", 0, 0, 0.2999], ["Ba", "4e", 0, 0, 0.4322], ["Hf", "2a", 0, 0, 0], ["Hf", "4e", 0, 0, 0.1425], ["S", "4c", 0, 0.5, 0], ["S", "4e", 0, 0, 0.0703], ["S", "4e", 0, 0, 0.2125], ["S", "8g", 0, 0.5, 0.1389]], "relaxed_in": "r²SCAN+rVV10", "starting_structure": "a calculated one from the Materials Project"}, "ground_state": {"method": "r²SCAN+rVV10", "program": "dft", "energy_above_hull_meV_per_atom": 10, "magnetic_order": "none"}, "notes_on_the_results": {"notes": ["The least direct gap is only 1.30 eV in r²SCAN, whose gaps are usually too narrow, so the electronic permittivity and the figures that follow from it may be too large. In our tests r²SCAN's ε∞ was 7% above measurement in GaAs, but 29% in Cu₂O, whose band edge has d states.", "Of the 36.2 that the ions add to the mean permittivity, 21.8 comes from the vibration at 86 cm⁻¹ (kinetic energy 73% S and 26% Hf), 4.56 from that at 132 cm⁻¹ (72% S and 24% Hf) and 3.70 from that at 118 cm⁻¹ (90% S). The lowest vibration that adds 0.1 or more is at 35 cm⁻¹ (55% Ba and 35% Hf), and adds 1.14. The polar vibrations' mean frequency, weighted by what each adds and taken over inverse squares, is 85 cm⁻¹.", "The lowest optical vibration's kinetic energy is 43% Hf, 43% Ba and 15% S, and the highest one's 98% S.", "The structure's symmetry forbids piezoelectricity.", "The remaining notes are on the crystal's structure and ground state.", "At its size, the gap in r²SCAN+rVV10 is typically 20 to 40% too narrow, by our tests, and can be under half the real one."]}, "run_times": {"this_property": ["r²SCAN+rVV10 finite-difference Γ-point phonons with their ground state (17 atoms, 49 k-points): 99 s on 16 vCPUs (AMD EPYC).", "r²SCAN DFPT permittivity and Born charges with their ground state (17 atoms, 49 k-points, 200-point k-mesh for the density and further k-points of its own for the field's response): 68 s on 16 vCPUs (AMD EPYC).", "Together these used 45 vCPU-minutes."]}}